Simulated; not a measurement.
{"formula": "Mg2Si", "space_group": "Fm-3m", "property": "the electronic and static permittivities, Born charges and optical vibrations at Γ", "method": {"name": "the dielectric response, starting from the crystal as relaxed in r²SCAN0", "program": "our DFT code", "run_in": "r²SCAN0", "by_quantity": ["birefringence: r²SCAN0, of the electrons alone, at long wavelengths; in size", "refractive index: r²SCAN0, of the electrons alone, at long wavelengths"], "in_general": "Perturbation theory gives the electronic permittivity and, except in most magnets, the Born charges. Where it can't take the ground state's functional, another stands in. Harmonic vibrations give the ions' part. Against measurements, r²SCAN's electronic permittivity was typically 5% off (HSE06's 2%), at worst 31% high or 66% low, and the top frequency 3%. Across 120 crystals, r²SCAN's static permittivity was typically 4% off below 20, and 21% above. Our DFT code gives the electrons' response and force constants. A repeat uses VASP. Our own scripts take slopes where runs give only forces or Berry phases, impose symmetry and sum rules, find the modes, and apply Gonze and Lee's formulas.", "caveats": ["Our DFT code calculated the response to a field and the vibrations at Γ by perturbation theory in r²SCAN0, for the relaxed crystal. The field's k-mesh was a little too coarse. So the response is corrected by two thirds of the change that r²SCAN shows from that mesh to a converged one, since HSE06's electronic permittivity changed by about that share in our tests."]}, "structure": {"cell": {"a": 6.324}, "sites": [["Mg", "8c", 0.25, 0.25, 0.25], ["Si", "4a", 0, 0, 0]], "relaxed_in": "r²SCAN0", "starting_structure": "a measured one from the Crystallography Open Database"}, "values": {"electronic_permittivity": 11.54, "static_permittivity": 18.4, "refractive_index": 3.397, "birefringence": 0, "lowest_optical_vibration_at_Γ_in_cm⁻¹": 269, "highest_vibration_at_Γ_without_the_longitudinal_shift_in_cm⁻¹": 288, "highest_vibration_at_Γ_with_the_longitudinal_shift_in_cm⁻¹": 365}, "notes_on_the_results": {"notes": ["Our DFT code calculated the response to a field and the vibrations at Γ by perturbation theory in r²SCAN0, for the relaxed crystal. The field's k-mesh was a little too coarse. So the response is corrected by two thirds of the change that r²SCAN shows from that mesh to a converged one, since HSE06's electronic permittivity changed by about that share in our tests. Uncorrected, its mean is 11.14.", "Electronic permittivity ε∞, with the ions held: 11.54. Well below the gap and above the vibrations, the mean gives a refractive index of 3.397.", "Born charges in e, as means over directions: Mg +1.81, Si −3.62.", "Static permittivity, with the ions free and the cell held: 18.4. The ions' part comes from the vibration at 288 cm⁻¹, whose kinetic energy is 63% Si and 37% Mg.", "Optical vibrations at Γ, without the longitudinal shift, in cm⁻¹: 269 (×3), 288* (×3). Those marked * are infrared-active. The lowest one's kinetic energy is 100% Mg, and the highest one's 63% Si and 37% Mg. With the field that a long polar wave brings, the highest frequency in any direction is 365 cm⁻¹."]}, "run_times": {"this_calculation": ["Our DFT code, r²SCAN0 DFPT Γ-point phonons with their ground state (3 atoms, 6×6×6 k-mesh): 99 s on 16 vCPUs (Intel Xeon).", "Our DFT code, r²SCAN0 single point (3 atoms, 4×4×4 k-mesh): 14 s on 16 vCPUs (Intel Xeon).", "Our DFT code, r²SCAN0 DFPT permittivity and Born charges with their ground state, 2 runs (3 atoms): 64 s (4×4×4 k-mesh) and 84 s (7×7×7 k-mesh) on 16 vCPUs (Intel Xeon).", "Our DFT code, r²SCAN DFPT permittivity and Born charges with their ground state, 2 runs (3 atoms): 7 s (7×7×7 k-mesh) and 24 s (6×6×6 k-mesh, 8×8×8 k-mesh for the field's response in a reduced basis) on 4 vCPUs (Intel Xeon).", "Together these used 72 vCPU-minutes."]}}